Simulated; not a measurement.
{"formula": "IrGe", "space_group": "Pnma", "property": "relaxed structure and ground state", "method": {"name": "AM05", "program": "VASP 6.6.1", "in_general": "The crystal is relaxed with density functional theory in VASP, a plane-wave PAW code, using AM05, a GGA functional, with spin. DFT starts from a learned potential's guess (PET-MAD or PET-OMat) where that lies near the starting structure, and from the starting structure too where the guess goes far. A few collinear magnetic orders are tried wherever a moment survives, and the relaxation keeps the starting symmetry unless such an order lowers it. All this is at 0 K, for perfectly ordered crystals, without zero-point energy, spin–orbit coupling, a Hubbard U or long-range dispersion forces. VASP gives the energies, forces and stresses, and our own optimiser moves the atoms and the cell, with the stress corrected for the finite cutoff."}, "values": {"volume_Å3_per_atom": 15.3, "density_g_per_cm3": 14.37, "formation_energy_eV_per_atom": -0.318, "band_gap_eV": 0.0, "magnetic_order": "none"}, "structure": {"cell": {"a": 5.548, "b": 3.535, "c": 6.242}, "sites": [["Ir", "4c", 0.005, 0.25, 0.2046], ["Ge", "4c", 0.1889, 0.25, 0.5773]], "relaxed_in": "AM05", "starting_structure": "a measured one from the Crystallography Open Database", "before_relaxation": {"space_group": "Pnma", "cell": {"a": 5.611, "b": 3.49, "c": 6.281}, "sites": [["Ir", "4c", 0.01, 0.25, 0.192], ["Ge", "4c", 0.185, 0.25, 0.59]]}}, "measured": ["Measured at an unlisted temperature: a = 5.611 Å, b = 3.490 Å and c = 6.281 Å (Wyckoff, Crystal Structures, volume 1, 1963; COD 9008933). The relaxed volume is 0.5% smaller. In the measured cell, the relaxed fractional coordinates put every atom within 0.09 Å of its measured place."], "notes_on_the_results": {"notes": ["Relaxed IrGe: space group Pnma, 8 atoms in the primitive cell, 15.30 Å³ per atom, 14.37 g/cm³", "Neighbours: Ir has 6 Ge (3 at 2.48, 1 at 2.54 and 2 at 2.58 Å) and 4 Ir (2 at 2.83 and 2 at 3.11 Å). Ge has 6 Ir (3 at 2.48, 1 at 2.54 and 2 at 2.58 Å) and 2 Ge at 2.91 Å.", "Formation energy: −0.318 eV per atom, from fcc Ir (space group Fm-3m) and Ge (space group Fd-3m).", "Magnetism: no moments. No lower state came from starting with parallel spins.", "Band gap (AM05): none, so it is a metal. The density of states at the Fermi level, averaged over about 0.1 eV, is 0.57 per eV per atom."]}, "run_times": {"this_calculation": ["VASP, AM05 single point, 4 runs (8 atoms): from 34 s (54 k-points, spin-polarised, light settings) to 67 s (400 k-points) on 16 vCPUs, summing to 3.5 min.", "The learned potential PET-OMat, finite-difference Hessian to precondition DFT's relaxation, 2 runs (8 atoms): 8 to 10 s each on 4 vCPUs.", "VASP, AM05 relaxation, 2 runs (8 atoms, 4 steps): 2.6 min (168 k-points) and 3.3 min (400 k-points) on 16 vCPUs.", "VASP, AM05 single point with band energies (8 atoms, 360 k-points, bands at 176 k-points): 2.3 min on 16 vCPUs (AMD EPYC).", "Together these used 3.1 vCPU-hours."]}}